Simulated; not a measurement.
{"title": "On bare anatase TiO₂(101), BF₃ converts the oxide: one Ti atom leaves with F ligands, and the rest of the reagent stays", "sort": "conversion", "process": "A model of a step in thermal atomic layer etching. Materials and reagents are varied systematically, so this pair needn't be a known or workable etch.", "surface": "bare anatase TiO₂(101). The reacting atom is one of the top Ti atoms, chosen for its low coordination. It starts with 5 O as neighbours.", "notation": "Each energy is that of its equation's right side less the left, so it's negative where energy is released. What isn't in square brackets is a gas.", "series": [{"series": "On oxides, BF₃ converts the oxide: a metal atom leaves with F ligands, and the rest of the reagent stays", "what_changes": "the surface", "here": "bare anatase TiO₂(101)"}, {"series": "On bare anatase TiO₂(101), a reagent converts the oxide: one Ti atom leaves with F ligands, and the rest of the reagent stays", "what_changes": "the reagent", "here": "BF₃"}], "method": {"slab": "The slab was cut from the bulk crystal, with 4 corrugated layers, of which the lowest is held. Its back is bare and relaxed. For this record DFT relaxed all but the 48 held atoms of the slab's 192 (Ti₆₄O₁₂₈), in a periodic cell of 12.73 by 12.73 Å at 107° (1.55 nm²) that is 32.5 Å high.", "dft": "Plane-wave PAW DFT in our DFT code, with a cutoff of 570 eV (around which the plane waves fade out), the Γ point alone, Gaussian smearing of 0.02 eV and a dipole correction. Each gas is one molecule in a box, at the same cutoff. Structures were converged on r²SCAN+rVV10's own forces, to 0.03 eV/Å unless a doubt says otherwise, by our optimiser, in which a learned potential only chooses the next point. Each energy is then a single point with a search for lower electronic states, magnetic ones included. The values in HSE06-D3(BJ), rev-vdW-DF2, RPBE and ωB97M-V are such single points on r²SCAN+rVV10's structures, and not those methods' own minima or saddles. RPBE has no dispersion term, so can put a state that dispersion binds, as it does a large adsorbed molecule, far too high. The values on a finer k-mesh are single points on the same structures.", "search": "Each changed surface was searched with the potential PET-MAD-S 1.6, learned from r²SCAN without spin, with D3(BJ) added, in 480 relaxations from random starts, short hot dynamics, ligands placed anew and hops of anions. Only forms in which every ligand is whole and bonded to some metal atom or the new centre, and no other metal atom has moved by over 1.6 Å, were counted. Those counts include a deeper search, from new starts and with more moves of anions, for the surface with 2 B in place of its Ti atom, and 2 F adsorbed. Molecules' shapes and spins were searched with the learned potential OrbMol-v2. DFT relaxed the lowest one or few of each, and its own lowest is given. A lower form may exist."}, "known_errors": ["This sort of step hasn't been checked against measurements on surfaces.", "A search with twice the effort and another seed led DFT to a form of one of the changed surfaces over 0.1 eV lower in 11 of 46 repeated cases (by up to 1.33 eV). Those repeats were made without any deeper search. On halides, slabs with 1.5 to 2.1 times the atoms changed 12 cases' energies by 0.076 eV on average (2.1% of their mean size), and by at most 0.22. VASP, on the same structures and where it found the same total moments, changed 26 cases' energies by 0.035 eV on average (1.3% of their mean size), and by at most 0.18. A finer k-mesh changed 24 cases' energies by 0.007 eV on average (0.2% of their mean size), and by at most 0.08.", "With two or more ligands on the atom, one search alone can miss a far lower form. ", "Molecules and crystals passed our check of the changes between like cases, against measured or tabulated enthalpies, which include the vibrations that these energies lack. r²SCAN+rVV10's mean errors, with their shares of the enthalpies' mean size, were 0.17 eV (5%) for 19 sublimations of halides, 0.10 eV (9%) for 13 gaseous dimers and adducts, 0.31 eV (33%) for 9 gas reactions that each exchange two to four F for Cl (half of it from InF₃ alone) and 0.33 eV (35%) for 4 reactions that form gaseous acetylacetonates. In the first two groups its values mostly lie above the enthalpies. On r²SCAN+rVV10's structures the four shares were 4, 8, 50 and 52% in HSE06-D3(BJ); 11, 10, 39 and 46% in rev-vdW-DF2; 43, 42, 41 and 53% in RPBE; 4, 5, 35 and 24% in ωB97M-V.", "Energies are electronic ones, extrapolated to no smearing, with no zero-point, thermal or entropy terms and no spin–orbit coupling. They hold for this slab and coverage, and the slab's size wasn't varied for this case.", "These are differences between minima. No barrier was calculated, nor any decomposition of the ligands, and each gas is the one written molecule, though some would condense or form larger ones.", "A conversion counts from the free reagent and the bare surface, so it includes the binding of all that stays. The merely adsorbed reagent may lie far lower, so a negative value doesn't show that the oxide is etched."], "values": [{"quantity": "energy of the conversion", "definition": "[the starting surface] + 2 BF₃ → [the surface with 2 B in place of its Ti atom, and 2 F adsorbed] + TiF₄", "eV": {"r²SCAN+rVV10": -0.44, "HSE06-D3(BJ)": -0.05, "rev-vdW-DF2": -0.54, "RPBE": -0.43, "ωB97M-V": -0.39, "r²SCAN+rVV10 on a finer k-mesh": -0.45}, "agreement": "The 4 methods with dispersion agree on the sign, and span 0.49 eV, or 111% of r²SCAN+rVV10's value. RPBE, without dispersion, has the same sign as r²SCAN+rVV10."}], "states": {"about": "All of these are r²SCAN+rVV10's, unless a key names another method. An atom's number is its place in the cell, and a bonded neighbour is any atom within about 1.3 times the sum of the covalent radii. A slab's gap and edges are those of the whole thin slab at its k-points, surface states and underside included, so they aren't the material's own. Where a molecule has no bound empty level, its LUMO is a state of its box. The dipole is the whole cell's, and is positive where its positive end is on top. Numbers differ from state to state. Positions are those of the reacting atom, its ligands and their bonded neighbours, or of the atoms around a vacancy, with the vacuum along +z.", "each": [{"state": "the starting surface", "formula": "Ti₆₄O₁₂₈", "bonded_neighbours_Å": {"Ti181": "O149 1.77, O189 1.82, O173 1.97, O175 1.97, O164 2.03"}, "bonds_that_tie_it_to_the_surface_Å": {"Ti181": [1.77, 1.82, 1.97, 1.97, 2.03]}, "bader_charges_e": {"Ti181": 2.29}, "gap_eV": {"r²SCAN+rVV10": 2.84, "HSE06-D3(BJ)": 3.98}, "band_edges_from_the_vacuum_eV": {"r²SCAN+rVV10": {"highest_filled": -7.83, "lowest_empty": -4.99}, "HSE06-D3(BJ)": {"highest_filled": -8.55, "lowest_empty": -4.58}}, "dipole_e_Å": 0.01}, {"state": "BF₃", "formula": "BF₃", "bonded_neighbours_Å": {"B1": "F3 1.31, F2 1.31, F4 1.31"}, "bader_charges_e": {"B1": 2.51, "F4": -0.84}}, {"state": "the surface with 2 B in place of its Ti atom, and 2 F adsorbed", "formula": "Ti₆₃B₂O₁₂₈F₂", "other_starts_relaxed_by_dft_lie_higher_by_eV": [0.14, 0.15, 0.19, 0.2], "bonded_neighbours_Å": {"B192": "O175 1.47, O188 1.47, O164 1.49, O149 1.50", "B193": "F194 1.32, O188 1.35, O173 1.38"}, "bonds_that_tie_it_to_the_surface_Å": {"B192": [1.47, 1.47, 1.49, 1.5], "B193": [1.35, 1.38]}, "ligands'_bonds_to_metal_atoms_Å": ["F: F194–B193 1.32", "F: F195–Ti180 1.77"], "bader_charges_e": {"B192": 2.44, "B193": 2.46, "F194": -0.84, "F195": -0.61, "sum over the ligands": -1.45}, "gap_eV": {"r²SCAN+rVV10": 2.84, "HSE06-D3(BJ)": 3.98}, "band_edges_from_the_vacuum_eV": {"r²SCAN+rVV10": {"highest_filled": -8.29, "lowest_empty": -5.45}, "HSE06-D3(BJ)": {"highest_filled": -9.06, "lowest_empty": -5.08}}, "dipole_e_Å": -0.41}, {"state": "TiF₄", "formula": "TiF₄", "bonded_neighbours_Å": {"Ti1": "F4 1.75, F5 1.75, F3 1.75, F2 1.75"}, "bader_charges_e": {"Ti1": 2.42, "F2": -0.61, "F3": -0.61, "F4": -0.61, "F5": -0.61}, "homo_lumo_gap_eV": {"r²SCAN+rVV10": 6.94, "HSE06-D3(BJ)": 8.61}}]}, "run_times": ["r²SCAN+rVV10 relaxation in our DFT code, with the learned potential PET-MAD choosing the steps, 6 runs (192 to 195 atoms): 134 to 365 s each on 16 vCPUs (AMD EPYC, Intel Xeon).", "r²SCAN+rVV10 single point in our DFT code, with a search for lower electronic states, 6 runs (192 to 195 atoms): 216 to 425 s each on 16 vCPUs (AMD EPYC, Intel Xeon).", "search for low forms with the learned potential PET-MAD and D3(BJ), 4 runs (195 atoms): 2,960 to 7,698 s each on 16 vCPUs (AMD EPYC, Intel Xeon).", "search for low forms with the learned potential PET-MAD and D3(BJ) (192 atoms): 4,160 s on 32 vCPUs (AMD EPYC).", "rev-vdW-DF2 single point in our DFT code, with a search for lower electronic states, 2 runs (192 to 195 atoms): 120 to 201 s each on 16 vCPUs (AMD EPYC).", "RPBE single point in our DFT code, with a search for lower electronic states, 2 runs (192 to 195 atoms): 111 to 188 s each on 16 vCPUs (Intel Xeon).", "HSE06-D3(BJ) single point in our DFT code, with a search for lower electronic states (192 atoms): 30 s on one H200.", "ωB97M-V single point in our DFT code, with a search for lower electronic states (192 atoms): 55 s on one H200.", "a run of our DFT code that needed more memory, 3 runs (192 to 195 atoms): 1,042 to 2,017 s each on 16 vCPUs (AMD EPYC, Intel Xeon).", "r²SCAN+rVV10 single point in our DFT code, with a search for lower electronic states, 2 runs (192 to 195 atoms): 437 to 451 s each on 32 vCPUs (AMD EPYC, Intel Xeon).", "search for a molecule's low forms with the learned potential OrbMol-v2, 2 runs (4 to 5 atoms): 13 to 14 s each on 8 vCPUs (AMD EPYC, Intel Xeon).", "r²SCAN+rVV10 relaxation of a molecule in our DFT code, with the learned potential OrbMol-v2 choosing the steps, 2 runs (4 to 5 atoms): 15 to 35 s each on 16 vCPUs (AMD EPYC).", "r²SCAN+rVV10 single point of a molecule in our DFT code, with a search for lower electronic states, 4 runs (4 to 5 atoms): 28 to 62 s each on 8 vCPUs (AMD EPYC).", "rev-vdW-DF2 single point of a molecule in our DFT code, with a search for lower electronic states, 2 runs (4 to 5 atoms): 20 to 32 s each on 8 vCPUs (AMD EPYC).", "RPBE single point of a molecule in our DFT code, with a search for lower electronic states, 2 runs (4 to 5 atoms): 10 to 19 s each on 8 vCPUs (AMD EPYC).", "HSE06-D3(BJ) single point of a molecule in our DFT code, with a search for lower electronic states (4 atoms): 23 s on 8 vCPUs (AMD EPYC).", "ωB97M-V single point of a molecule in our DFT code, with a search for lower electronic states (4 atoms): 79 s on 8 vCPUs (AMD EPYC).", "HSE06-D3(BJ) single point in our DFT code, with a search for lower electronic states (195 atoms): 1,090 s on 16 vCPUs (AMD EPYC).", "ωB97M-V single point in our DFT code, with a search for lower electronic states (195 atoms): 76 s on one H100.", "HSE06-D3(BJ) single point of a molecule in our DFT code, with a search for lower electronic states (5 atoms): 11 s on one H200.", "ωB97M-V single point of a molecule in our DFT code, with a search for lower electronic states (5 atoms): 10 s on one H200."]}